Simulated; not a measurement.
{"material": "amorphous Si₇₄C₂₀N₆ at 2.515 g/cm³", "nominal_atomic_percent": {"C": 20.0, "N": 6.0, "Si": 74.0}, "how_its_cells_were_made": "Learned potentials (NEPs) cooled 6 melts of about 100 atoms (starting temperature 3000 to 3400 K) at 7 to 470 K/ps, at the stated density. Of several coolings of each, the amorphous one of lowest energy was annealed by the learned potential PET-MAD. The amorphous ones were 6 from the NEP fitted to PBEsol. VASP, in r²SCAN+rVV10 without spin, then relaxed each glass's atoms at 0 K. Springs hindered gas molecules from forming while it was hot. The density is an input. So fast a quench leaves far more dangling bonds than a real film has, and the composition may really crystallise or unmix.", "cell": "Number 4 of 6. One cell's values scatter about the glass's.", "atoms_in_the_cell": {"C": 20, "N": 6, "Si": 74}, "structure": {"method": "A learned potential's quench, last relaxed in r²SCAN+rVV10 by our DFT code.", "cubic_cell_side_angstrom": 11.663, "positions_angstrom": {"C": [[1.61, 6.47, 3.14], [3.73, 11.23, 5.28], [11.17, 5.24, 4.89], [7.37, 7.49, 2.2], [0.56, 7.1, 6.97], [5.51, 9.31, 4.02], [5.09, 8.55, 1.24], [3.78, 9.81, 8.0], [1.1, 9.24, 9.19], [2.96, 8.17, 5.41], [6.5, 0.7, 4.21], [8.18, 8.64, 5.08], [4.74, 6.26, 3.66], [2.71, 9.61, 2.61], [0.65, 3.66, 7.22], [1.04, 10.28, 6.38], [4.41, 1.08, 7.89], [7.46, 10.53, 1.89], [3.23, 7.03, 8.5], [4.87, 11.57, 1.74]], "N": [[3.2, 10.03, 11.19], [0.07, 8.45, 4.35], [5.6, 7.96, 6.69], [10.05, 6.94, 2.97], [6.27, 10.64, 6.56], [2.52, 5.21, 5.6]], "Si": [[1.14, 8.52, 5.76], [2.99, 6.5, 4.46], [6.35, 11.03, 10.21], [1.55, 11.25, 2.92], [2.53, 1.01, 8.37], [7.73, 2.2, 1.18], [11.52, 6.78, 3.87], [11.14, 1.94, 10.24], [9.87, 5.45, 1.92], [7.65, 4.33, 3.99], [10.86, 10.64, 6.76], [4.79, 2.37, 6.54], [11.08, 4.01, 3.41], [2.13, 7.86, 1.93], [7.75, 2.02, 3.54], [10.16, 1.83, 4.0], [4.62, 11.09, 6.97], [7.15, 2.3, 7.16], [1.51, 4.04, 8.84], [1.99, 10.39, 8.03], [0.25, 5.7, 9.9], [6.1, 10.89, 3.12], [4.04, 7.09, 0.61], [4.45, 7.32, 9.94], [10.05, 9.65, 11.01], [1.31, 4.81, 2.16], [11.43, 11.52, 11.35], [10.89, 9.39, 8.84], [10.45, 7.42, 7.64], [10.72, 2.81, 7.88], [3.38, 3.86, 10.88], [8.0, 6.77, 10.37], [1.41, 7.42, 8.67], [1.86, 2.2, 10.23], [0.83, 5.25, 6.21], [7.85, 6.05, 1.01], [3.94, 10.02, 1.18], [0.11, 8.33, 0.67], [7.83, 9.14, 10.56], [1.26, 1.9, 6.58], [10.05, 2.62, 0.66], [6.55, 0.18, 0.77], [9.08, 10.34, 5.19], [5.94, 1.47, 9.01], [1.47, 9.81, 10.95], [7.33, 0.2, 5.84], [6.39, 9.12, 5.64], [9.21, 10.52, 2.76], [1.89, 11.62, 5.25], [11.46, 9.44, 2.91], [3.95, 4.51, 6.38], [9.68, 5.76, 9.1], [10.69, 1.2, 6.27], [3.56, 1.19, 2.41], [3.49, 5.19, 8.61], [5.74, 5.26, 5.02], [4.67, 5.19, 2.02], [4.39, 9.7, 9.84], [8.64, 7.24, 6.26], [4.64, 1.13, 4.55], [3.91, 8.15, 7.11], [8.84, 4.08, 7.54], [3.16, 3.5, 1.56], [5.63, 7.8, 2.92], [6.52, 6.49, 6.94], [0.04, 5.9, 0.5], [6.51, 4.18, 0.86], [8.73, 8.02, 3.32], [6.94, 8.92, 1.02], [10.81, 0.63, 1.93], [3.69, 9.57, 4.32], [5.67, 3.59, 10.29], [9.33, 5.15, 5.48], [6.18, 5.78, 9.24]]}}, "density": {"method": "It's an input.", "g_per_cm3": 2.51}, "pressure": {"method": "The static pressure at that density, in r²SCAN+rVV10 by our DFT code.", "known_error": "It was within 1.5 GPa of VASP's in 19 films. It depends on the quench, and isn't a prediction of a deposited film's stress.", "gpa": -3.3}, "thermal_conductivity": {"method": "Calculated by the harmonic theory of Allen and Feldman, in r²SCAN+rVV10 without spin, by our plane-wave PAW DFT code. That relaxed the cell's atoms again at its volume, to 0.003 eV/Å, and found its force constants by perturbation theory, at 500 eV and the k-point (¼, ¼, ¼). They were interpolated to 4×4×4 wavevectors. The long-ranged forces of the Born charges are left out in this cell, where the filled and empty levels at that k-point, which may be a defect's, lie within 0.5 eV, and the levels there are smeared by 0.05 eV. A mode's diffusivity sums its couplings to the others by the heat flux, and we gave that sum's delta function a Gaussian's standard deviation of 1.3 meV, which is four spacings of the lower half of the modes. The modes have Bose–Einstein statistics, and the structure is frozen at every temperature. Anharmonicity, the long free paths of sound waves, any electrons' heat and a film's interfaces are left out.", "known_error": "It failed its check, and can read far too low. For 17 films of silicon nitride, silicon and carbon at room temperature, it gave a median 0.7 of the measured value, and 0.4 to 1.0 for eight in ten. It told them apart no better than one constant does. Hydrogenated silicon came out at a third of the measured value, and a bulk diamond-like carbon at under a tenth. Three carbon films read 0.8 to 1.5 at room temperature, and 0.4 to 0.9 at 100 K.", "cautions": ["Some of these results are doubtful; see the notes after them."], "at_300_k_w_per_m_k": 0.77, "along_x_y_and_z_at_300_k_w_per_m_k": [0.78, 0.764, 0.765], "by_temperature_w_per_m_k": {"100 K": 0.388, "150 K": 0.556, "200 K": 0.661, "250 K": 0.727, "300 K": 0.77, "400 K": 0.819, "500 K": 0.844, "600 K": 0.859}, "notes_on_the_results": {"cautions": ["In this cell, halving or doubling the Gaussian changes the value at 100 K by 15%."]}}, "run_times": ["r²SCAN+rVV10 relaxation, perturbation theory and Allen–Feldman sums in our DFT code (100 atoms): 586 s on 16 vCPUs (AMD EPYC)."]}